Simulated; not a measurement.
{"series": "Knocking atoms off bare amorphous HfO₂, along the normal", "what_changes": "the kicked atoms", "about": "These values are gathered from the members' own records, and the series may have further members that aren't given here. A pair of members is compared in the methods that have both. The methods disagree on it if two put it in opposite orders, each by more than any stated margin, and it's otherwise too close to tell if one is within that margin. Signs are counted likewise. A percentage is null where the mean size is within the margin. Agreement between methods doesn't show that they're right.", "quantities": [{"quantity": "the least kick that takes it off, in eV", "methods_and_checks": ["Molecular dynamics in r²SCAN in VASP, on few k-points, with each threshold found to within 3%. Where surfaces are compared, each has one site, chosen for its few bonds to the host, and beside a foreign atom if any is. It needn't be the easiest site. A group's atoms all get the same velocity, and the threshold for a recoil of just one of them could be quite different. A sample was searched again in other functionals. Three thresholds in r²SCAN were checked against electron-beam damage. A threshold's largest part is the energy to free an atom, which was checked by 24 elements' cohesive energies, without zero-point or spin–orbit terms. In r²SCAN those are a mean of 0.36 eV (6%) off, and the differences between elements 0.51 eV (25%), of which 94% have the right sign. The three thresholds meet the marks that were set beforehand, and those differences miss theirs, of 20%. Neither check has a surface of this sort, so it's unchecked."], "members": [{"member": "Hf from atom 68, with 7 bonds to O", "note": "HfO₂ leaves. It probably has to squeeze past another atom. After a weaker kick it comes back while moving fast sideways, and might then bounce off. Its own record lists doubts.", "r²SCAN": 22.6}, {"member": "Hf from atom 73, with 6 bonds to O", "note": "HfO₂ leaves. Its own record lists doubts.", "r²SCAN": 21.3}, {"member": "Hf from atom 83, with 5 bonds to O", "note": "HfO₂ leaves. After a weaker kick it comes back while moving fast sideways, and might then bounce off. Its own record lists doubts.", "r²SCAN": 19.0}, {"member": "O from atom 66, with 4 bonds to Hf", "r²SCAN": 11.1}, {"member": "O from atom 71, with 2 bonds to Hf", "r²SCAN": 10.2}, {"member": "O from atom 82, with 3 bonds to Hf", "note": "After a weaker kick it comes back while moving fast sideways, and might then bounce off.", "r²SCAN": 10.8}]}, {"quantity": "the frozen removal energy, in eV", "methods_and_checks": ["In VASP, on few k-points. The energy to take the kicked atoms far away with every atom frozen, theirs and the slab's, as single points on the r²SCAN structure. The slab and the free atoms are each neutral, and each the lowest that a few starting spins led to. The other methods start from r²SCAN's electronic states, and only rVV10 has long-range dispersion. Nothing relaxes, so it's more than a desorption energy. It can't be measured."], "members": [{"member": "Hf from atom 68, with 7 bonds to O", "note": "Its own record lists doubts.", "r²SCAN": 24.72, "r²SCAN+rVV10": 25.06, "PBEsol": 24.7, "RPBE": 22.22, "HSE06": 24.81}, {"member": "Hf from atom 73, with 6 bonds to O", "note": "Its own record lists doubts.", "r²SCAN": 24.05, "r²SCAN+rVV10": 24.32, "PBEsol": 24.43, "RPBE": 22.07, "HSE06": 23.98}, {"member": "Hf from atom 83, with 5 bonds to O", "note": "Its own record lists doubts.", "r²SCAN": 23.36, "r²SCAN+rVV10": 23.67, "PBEsol": 23.52, "RPBE": 21.24, "HSE06": 23.29}, {"member": "O from atom 66, with 4 bonds to Hf", "r²SCAN": 9.44, "r²SCAN+rVV10": 9.54, "PBEsol": 9.69, "RPBE": 8.62, "HSE06": 9.06}, {"member": "O from atom 71, with 2 bonds to Hf", "r²SCAN": 9.57, "r²SCAN+rVV10": 9.62, "PBEsol": 9.9, "RPBE": 9.02, "HSE06": 9.27}, {"member": "O from atom 82, with 3 bonds to Hf", "r²SCAN": 9.66, "r²SCAN+rVV10": 9.73, "PBEsol": 9.94, "RPBE": 9.01, "HSE06": 9.32}], "agreement": {"margin": 0.1, "all methods": {"on_each_member's_sign": {"agree": 6, "disagree": 0}, "on_each_pair's_order": {"agree": 13, "disagree": 0, "too_close_to_tell": 2}}, "r²SCAN+rVV10 against r²SCAN": {"on_each_member's_sign": {"agree": 6, "disagree": 0}, "on_each_pair's_order": {"agree": 13, "disagree": 0, "too_close_to_tell": 2}, "mean_difference": 0.19, "mean_absolute_difference_as_percent_of_the_mean_size": 1.1, "mean_absolute_difference_in_changes_between_members_as_percent_of_their_mean_size": 1.8}, "PBEsol against r²SCAN": {"on_each_member's_sign": {"agree": 6, "disagree": 0}, "on_each_pair's_order": {"agree": 14, "disagree": 0, "too_close_to_tell": 1}, "mean_difference": 0.23, "mean_absolute_difference_as_percent_of_the_mean_size": 1.4, "mean_absolute_difference_in_changes_between_members_as_percent_of_their_mean_size": 1.9}, "RPBE against r²SCAN": {"on_each_member's_sign": {"agree": 6, "disagree": 0}, "on_each_pair's_order": {"agree": 14, "disagree": 0, "too_close_to_tell": 1}, "mean_difference": -1.44, "mean_absolute_difference_as_percent_of_the_mean_size": 8.6, "mean_absolute_difference_in_changes_between_members_as_percent_of_their_mean_size": 11.5}, "HSE06 against r²SCAN": {"on_each_member's_sign": {"agree": 6, "disagree": 0}, "on_each_pair's_order": {"agree": 14, "disagree": 0, "too_close_to_tell": 1}, "mean_difference": -0.178, "mean_absolute_difference_as_percent_of_the_mean_size": 1.2, "mean_absolute_difference_in_changes_between_members_as_percent_of_their_mean_size": 2.5}}}]}